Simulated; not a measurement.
{"formula": "Ca8Mg2Ir", "space_group": "C2/m", "property": "optical response and colour of a metal", "method": {"name": "r²SCAN", "program": "dft", "known_error": "In our tests on 21 metals, its reflectance near 633 nm missed the measured one by 4 percentage points in the median, but by 19 to 28 in copper, TiN and AuAl₂, and in an earlier test by 38 in VN."}, "notes": ["The spectrum is that of independent particles, without local fields or spin–orbit coupling. The free electrons' damping isn't calculated, but taken as 0.1 eV. The transitions between bands are smeared by 0.1 eV, and their lifetimes, which would smooth peaks and dips, are left out.", "A reflectance is a flat surface's at normal incidence, and the colour is that of its mirror reflection in daylight. They and ε are means over polarisations. The film is free-standing and has that mean ε, and the sunlight is AM1.5G. The sphere is far smaller than the wavelength, and a value for a range is a mean over photon energy.", "The lowest plasmon is taken as the first energy at which ε₁ rises through zero with an ε₂ under 2, or under 5 if that zero is sharp. The strongest peak of energy loss can lie far higher. Over 8 eV ε₁ often grazes zero, so the plasmon can be many eV wide, and another zero could have counted. Its energy hasn't been tested against measurement."], "values": {"unscreened_plasma_energy_of_free_electrons_eV": 2.88, "least_unscreened_plasma_energy_over_polarisations_eV": 2.67, "polarisation_of_plasmon_and_onset": "in the direction in which the crystal conducts best", "lowest_plasmon_eV": 9.38, "interband_onset_eV": null, "reflectance_percent": {"450 nm": 52, "550 nm": 59, "633 nm": 63, "650 nm": 64}, "permittivity_at_633_nm": {"ε1": -6.6, "ε2": 6.9}, "interband_ε2": {"0.5 eV": 86, "0.75 eV": 43, "1 eV": 23, "1.25 eV": 15, "1.5 eV": 9.9, "2 eV": 6.7, "3 eV": 4.0, "5 eV": 2.9}, "plasmonic_quality_−ε1/ε2_at_633_nm": 0.95, "colour_CIELAB": {"L*": 81, "a*": -1, "b*": 6, "C*": 7}, "sunlight_absorbed_by_an_opaque_piece_percent": 33, "daylight_through_a_10_nm_film_percent": 51, "width_of_hyperbolic_range_eV": 0.0, "absorption_of_a_small_sphere_in_water_um2_per_um3": {"400 to 700 nm": 49, "700 to 1350 nm": 6.6}, "mean_interband_ε2_from_800_to_2500_nm": 30}, "structure": {"cell": {"a": 19.35, "b": 5.663, "c": 7.212, "beta": 110.55}, "sites": [["Ca", "4i", 0.0912, 0, 0.4019], ["Ca", "4i", 0.1366, 0, 0.946], ["Ca", "4i", 0.292, 0, 0.7192], ["Ca", "4i", 0.4855, 0, 0.2081], ["Mg", "4i", 0.3185, 0, 0.2781], ["Ir", "2a", 0, 0, 0]], "relaxed_in": "r²SCAN", "starting_structure": "a calculated one from the Alexandria database"}, "ground_state": {"method": "r²SCAN", "program": "dft", "energy_above_hull_meV_per_atom": 62, "magnetic_order": "none"}, "notes_on_the_results": {"notes": ["The free electrons' plasma energy is 2.88 eV (3.2 along b, 2.8 at 7° from c and 2.7 nearly perpendicular to the bc plane). The plasmon is given for light polarised in the direction in which the crystal conducts best. With the transitions between bands, the lowest plasmon lies at 9.38 eV, where that polarisation's ε₁ rises through zero and ε₂, with the free electrons' part, is 0.34.", "For light polarised in the direction in which the crystal conducts best, the ε₂ of the transitions between bands is already over 1 at 0.3 eV, the lowest energy that is looked at, so no onset is given. A clear window, in which it stays under 1 just above the plasmon, is looked for only where the plasmon lies under 5 eV.", "At 633 nm, depending on the polarisation, the reflectance runs from 59 to 65%, a contrast of 6 points.", "Between 0.5 and 5 eV, a small sphere of it in water absorbs with its most prominent peak at 3.33 eV, where its cross-section for each volume is 88 μm² per μm³ and ε is −2.2 + 3.2i for the polarisation that absorbs most. The sphere's plasmon needs ε₁ near −3.5 and a small ε₂."]}, "run_times": {"this_property": ["r²SCAN single point with independent-particle optics (11 atoms, 200 k-points, 100-point k-mesh for the optics, 204 bands, k·p interpolation between the k-points): 69 s on 16 vCPUs (AMD EPYC)."]}}